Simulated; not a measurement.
{"formula": "Ca7CuPt2O12", "space_group": "C2", "property": "surface energy and band edges", "of": {"face": "(2 2 -1)", "terminations": ["O, with O at 0.49 Å, CaCuO at 0.75 Å, Pt (out of CaPt) at 1.12 Å and Ca at 1.34 Å beneath it as cut", "Ca (out of CaPt), with O at 0.83 Å, CaO at 0.98 Å and PtO at 1.39 Å beneath it as cut"]}, "method": {"name": "r²SCAN on a slab", "program": "dft"}, "notes": ["Those differ slightly, which adds to the error of any difference between the runs, and can by itself fail a check.", "The cut isn't flat, but goes round some atoms.", "The slab's two sides differ, so its energy and stress are their means, and any pair of numbers is in the order of the terminations.", "The slab is bare and stoichiometric. A learned potential (PET-OMat) chose its cut.", "The values leave out spin–orbit coupling.", "The remaining notes are on the crystal's structure and ground state.", "r²SCAN binds monovalent Cu in oxides too weakly against divalent Cu and the metal, by about 0.1 eV for each Cu atom in our test against measurement. So it makes Cu₂O unstable against CuO and Cu, though the real one is stable.", "r²SCAN can choose the wrong magnetic order, or give one to a crystal that really has none."], "caution": "Some of these results are doubtful; see the notes after them.", "values": {"mean_surface_energy_J_per_m2": null, "ionisation_energy_eV": null, "electron_affinity_eV": null}, "structure": {"cell": {"a": 9.145, "b": 9.311, "c": 6.487, "beta": 91.1}, "sites": [["Ca", "2a", 0, 0, 0], ["Ca", "2a", 0, 0.3582, 0], ["Ca", "2b", 0, 0.2104, 0.5], ["Ca", "4c", 0.1808, 0.6836, 0.1341], ["Ca", "4c", 0.1867, 0.5415, 0.6322], ["Cu", "2b", 0, 0.8036, 0.5], ["Pt", "4c", 0.246, 0.8693, 0.75], ["O", "4c", 0.0641, 0.4741, 0.3034], ["O", "4c", 0.0557, 0.7645, 0.793], ["O", "4c", 0.1359, 0.0518, 0.6868], ["O", "4c", 0.1372, 0.1878, 0.1822], ["O", "4c", 0.2131, 0.8038, 0.456], ["O", "4c", 0.2375, 0.4274, 0.9505]], "relaxed_in": "r²SCAN", "starting_structure": "a measured one from the Crystallography Open Database", "slab": {"atoms": 132, "thickness_A": 17.6, "surface_cell": {"a": 6.53, "b": 14.44, "gamma": 91.2}}}, "ground_state": {"method": "r²SCAN", "program": "dft", "energy_above_hull_meV_per_atom": 15, "magnetic_order": "ferromagnetic", "kind_of_order_is_decided_in_this_method": false}, "notes_on_the_results": {"notes": ["As cut, the slab has an electric field inside, from a polar cut or from charge that passes between its sides, and it wasn't relaxed. Another termination of this face needn't have one. Such a field tilts a slab's levels, and makes its energy depend on its thickness. So its figures are unreliable, and none is given as a value.", "The cut breaks 25.5 Ca–O (2.35 to 2.83 Å), 2.1 Pt–O (2.01 to 2.02 Å) and 1.1 Cu–O (1.98 Å) bonds per nm², besides 2.1 Cu–O (2.88 Å) contacts, for the two new faces together.", "The remaining notes are on the crystal's structure and ground state.", "The magnetic order is undecided, since the lowest states are too close to rank with confidence.", "The gap depends on the order: in r²SCAN and on the same k-points, another state, with opposed spins and no net moment, has a gap that is 0.10 eV wider.", "Without a U, the gap in r²SCAN of a compound with moments on an open d shell can be several times too narrow."], "on_the_method": {"known_error": "None applies, since it gives no value."}}, "run_times": {"this_property": ["The learned potential PET-OMat, first guess at the structure, which DFT may not use (22 atoms): 16 s on 4 vCPUs (AMD EPYC).", "The learned potential PET-OMat, screening and relaxations of candidate slabs, 6 runs (at most 96 atoms): from 72 s (1 face) to 10 min (14 faces) on 16 vCPUs, summing to 19 min.", "r²SCAN single point, with its SCF unconverged (110 atoms, 12 k-points, spin-polarised, cell with vacuum): 55 min on 16 vCPUs (AMD EPYC).", "r²SCAN single point, 2 runs (110 atoms, spin-polarised, cell with vacuum): 77 min (12 k-points) and 81 min (54 k-points) on 32 vCPUs.", "r²SCAN single point (66 atoms, 81 k-points, spin-polarised, cell with vacuum): 86 min on 16 vCPUs (AMD EPYC).", "r²SCAN single point, 29 runs (spin-polarised): from 19 s (22 atoms, 72 k-points) to 18 min (110 atoms, 54 k-points, cell with vacuum) on 16 vCPUs (AMD EPYC), summing to 1.9 h.", "r²SCAN single point, 6 runs (spin-polarised, cell with vacuum): from 7.9 min (66 atoms, 81 k-points) to 22 min (132 atoms, 36 k-points) on 32 vCPUs (AMD EPYC), summing to 97 min.", "r²SCAN relaxation in a fixed cell, 6 runs (spin-polarised, cell with vacuum): from 89 s (44 atoms, 9 k-points, 6 steps) to 17 min (88 atoms, 18 k-points, 5 steps) on 16 vCPUs (AMD EPYC), summing to 41 min.", "r²SCAN relaxation in a fixed cell (132 atoms, 18 k-points, spin-polarised, cell with vacuum, 6 steps): 23 min on 32 vCPUs (AMD EPYC).", "r²SCAN single point with band energies, 2 runs (spin-polarised, cell with vacuum): 6.2 min (66 atoms, 25 k-points, bands at 20 k-points) and 13 min (110 atoms, 20 k-points, bands at 17 k-points) on 16 vCPUs (AMD EPYC).", "r²SCAN single point with band energies (22 atoms, 32 k-points, bands at 1 k-point, spin-polarised): 41 s on 4 vCPUs (AMD EPYC).", "r²SCAN single point with band energies (132 atoms, 36 k-points, bands at 17 k-points, spin-polarised, cell with vacuum): 28 min on 32 vCPUs (AMD EPYC).", "HSE06 single point (22 atoms, 32 k-points, spin-polarised): 68 s on 16 vCPUs (AMD EPYC).", "HSE06 single point (44 atoms, 9 k-points, spin-polarised, cell with vacuum): 75 min on 16 vCPUs (AMD EPYC).", "HSE06 single point (88 atoms, 8 k-points, spin-polarised, cell with vacuum): 4.4 h on 32 vCPUs (Intel Xeon).", "HSE06 single point, unfinished (66 atoms, 6 k-points, spin-polarised, cell with vacuum): 5.0 h on 16 vCPUs (AMD EPYC).", "Together these used 495 vCPU-hours.", "These runs were for 9 cuts of its faces together."]}}